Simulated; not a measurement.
{"formula": "As2Se2S", "space_group": "C2/m", "property": "point defect", "of": {"defect": "Se on As's site", "site": ["As", "4i", 0.1076, 0, 0.4223]}, "method": {"name": "HSE06 supercell at one k-point, with the atoms held where r²SCAN+rVV10 left them after a search in PBEsol, and corrected for its size", "program": "VASP 6.6.1, with our DFT code for the band gap and the permittivities, and pydefect 0.10.1 for the correction", "known_error": "This sort of defect wasn't checked systematically, but donors' levels deeper than 0.1 eV were 0.3 eV from measured ones on average, and anion vacancies' 0.5 eV."}, "notes": ["Charges from +1 to −3 were calculated, in a supercell of 50 atoms whose images lie 9.5 Å apart. There, at one mean-value k-point, away from Γ, VASP relaxed 21 defect structures with PBEsol, and then, with r²SCAN+rVV10, the best at each charge that the defect held. A relaxation stops, often at its first step in the second functional, once it is predicted to gain under 4 meV more in the first or 8 meV in the second, and that gain is counted. One that runs out of steps may have up to 50 meV left. The size correction (after Kumagai and Oba) uses a static permittivity of 11 to 180 by axis. Of two sites it is on the one that is lowest at a charge of +1, by 0.17 eV in PBEsol. Its other charges were started only there, and on another site its levels may differ.", "Only the nearest neighbours are listed, so longer bonds may be left out."], "caution": "Some of these results are doubtful; see the notes after them.", "values": {"host_band_gap_eV": 1.11, "stable_charges": [1, 0, -1, -3], "transition_levels": [{"charges": "+1/0", "above_valence_band_eV": 0.46, "below_conduction_band_eV": 0.65}, {"charges": "0/-1", "above_valence_band_eV": 0.47, "below_conduction_band_eV": 0.63}, {"charges": "-1/-3", "above_valence_band_eV": 0.76, "below_conduction_band_eV": 0.35}]}, "structure": {"cell": {"a": 13.73, "b": 3.672, "c": 9.455, "beta": 95.85}, "sites": [["As", "4i", 0.1076, 0, 0.4223], ["As", "4i", 0.2938, 0, 0.8689], ["Se", "4i", 0.2672, 0, 0.3302], ["Se", "4i", 0.4758, 0, 0.7204], ["S", "4i", 0.1431, 0, 0.9568]], "relaxed_in": "r²SCAN+rVV10", "starting_structure": "a calculated one, made by putting other elements into a structure from the Materials Project or the Crystallography Open Database and relaxing it with the learned potential PET-OMat"}, "ground_state": {"method": "r²SCAN+rVV10", "program": "our DFT code", "energy_above_hull_meV_per_atom": 36, "magnetic_order": "none"}, "notes_on_the_results": {"notes": ["VASP then ran HSE06 on five of the defect's structures and on the perfect cell, with the atoms held. Those are the states that were stable in r²SCAN or might become so, and the hybrid hasn't tested any other charge. The valence-band top is the perfect cell's highest level, moved by r²SCAN's step from its k-point to the true top, and the gap of 1.1 eV is HSE06's by our DFT code.", "As the Fermi level rises through the gap, the defect's charge goes from +1 to 0, then −1, then −3. (+1/0) lies 0.46 eV above the valence-band top and 0.65 eV below the conduction-band bottom. (0/−1) lies 0.47 eV above the valence-band top and 0.63 eV below the conduction-band bottom. (−1/−3) lies 0.76 eV above the valence-band top and 0.35 eV below the conduction-band bottom. It takes more than one electron at once (negative U), and there the charge −2 lies 0.23 eV higher.", "Counting from the valence-band top, the study from r²SCAN+rVV10's energies, in the same gap, has (+1/0) at 0.37 eV; (0/−1) at 0.48 eV; (−1/−3) at 0.69 eV.", "At a charge of +1, it has 3 Se at 2.42 to 2.45 Å, where As had 3 Se at 2.44 to 2.49 Å, and lies 0.3 Å off the site. At a charge of 0, with one unpaired electron and 70% of the atoms' spin on two Se, it has 2 Se at 2.34 to 2.40 Å, where As had 3 Se at 2.44 to 2.49 Å (of which 1 Se is now 2.96 Å away), and lies 0.3 Å off the site. At a charge of −1, it has 3 Se at 2.39 to 2.58 Å, where As had 3 Se at 2.44 to 2.49 Å, and lies 0.8 Å off the site. At a charge of −3, it has 2 Se at 2.46 to 2.63 Å and 1 As at 2.51 Å, where As had 3 Se at 2.44 to 2.49 Å (of which 1 Se is now 3.49 Å away), and lies 1.1 Å off the site.", "The charge 0 is stable by only 0.01 eV, which is within this method's error, so it may not be stable at all.", "The remaining notes are on the crystal's structure and ground state.", "Another structure of this formula, one from our own calculations in space group P1, whose strongest bonds, judged by their lengths, form layers, lies 34 meV per atom below the crystal.", "At its size, the gap in r²SCAN+rVV10 is typically 20 to 40% too narrow, by our tests, and can be under half the real one."]}, "run_times": {"this_property": ["Our DFT code, r²SCAN single point, 2 runs (10 atoms): 9 s (40 k-points) and 16 s (160 k-points) on 4 vCPUs (AMD EPYC).", "Our DFT code, r²SCAN single point with band energies (10 atoms, 108 k-points, bands at 159 k-points): 14 s on 16 vCPUs (AMD EPYC).", "Our DFT code, r²SCAN single point with band energies, 4 runs (10 atoms): from 14 s (108 k-points, bands at 20 k-points) to 19 s (96 k-points, bands at 4 k-points) on 4 vCPUs (AMD EPYC), summing to 66 s.", "Our DFT code, HSE06 single point with band energies (10 atoms, 81 k-points, bands at 10 k-points): 3.9 min on 16 vCPUs (AMD EPYC).", "Our DFT code, r²SCAN DFPT Γ-point phonons, permittivity and Born charges with their ground state (10 atoms, 108 k-points, 525-point k-mesh for the density and further k-points of its own for the field's response): 4.3 min on 16 vCPUs (AMD EPYC).", "Our DFT code, r²SCAN DFPT Γ-point phonons with their ground state (10 atoms, 432 k-points): 2.0 min on 16 vCPUs (AMD EPYC).", "pydefect, finite-size charge corrections, 26 runs: 2 to 4 s each on 4 vCPUs, summing to 87 s.", "Its runs, timed or not, include those on the perfect crystal, and the semilocal search for the defect's structures."]}}